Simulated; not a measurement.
{"what": "the F 1s, Hf 4f, Al 2p and O 1s XPS lines at a defect", "defect": "F in place of O", "place": "1.8 Å from the electrode's outer plane at interface 1", "stack": "amorphous HfO₂ between Ti₃AlC(001) electrodes", "series": ["XPS lines: Impurities in place of O at interface 1, in a stack of amorphous HfO₂ between Ti₃AlC(001) electrodes, by the element", "XPS lines: F in place of O at the interface, for amorphous HfO₂ between electrodes, by the electrode"], "model": "The clean cell has 285 atoms and an area of 139 Å², with sides of 11.8 and 11.8 Å. It repeats the electrode and the oxide with no vacuum, so it's a shorted capacitor with two interfaces, whose outer planes of metal are 18.5 Å apart. The electrode is 5 atomic planes of cubic antiperovskite Ti₃AlC(001), ending in its planes of Ti and Al, as a stand-in for TiAlC. It has r²SCAN's lattice. The oxide has its exact formula, with no further oxygen for the electrode. So thin a glass lies partly in layers along the electrodes. The learned potential PET-MAD melted the oxide and cooled it over 19 ps to its bulk's density, with springs that kept the electrode whole and the layers from mixing. r²SCAN took the lowest of 3 such stacks, tried 14 local disturbances on it (none of the last round lowered it by over 0.06 eV), and relaxed its atoms and period. It is one model, and a real interface has many structures. A barrier comes from a straight line through the oxide's inner potentials, extended towards the metal, though in a glass they can bend. ", "method": "XPS binding energies by ΔSCF in VASP 6.6.1, with plane waves to 420 eV and PAW potentials, in the meta-GGA r²SCAN, the meta-GGA LAK and the GGA PBEsol, each self-consistent. A binding energy is the total energy with one core electron taken from one atom, less the ground state's, with the atoms held. The valence electrons relax about the hole. The hole is spherical and has no spin, and the other core electrons are frozen, so there are no multiplets, spin–orbit splittings, satellites or widths. The structures were relaxed beforehand in our DFT code's r²SCAN. The runs have the one k-point (¼, ¼, 0), 0.2 eV of Gaussian smearing and no spin. The electron goes to the Fermi level, so the cell stays neutral. The hole's periodic images are removed by this study's own model of a Gaussian charge between grounded plates, with the oxide's calculated optical permittivity. The metal's electrons screen the hole, partly on its own atom, whose gain is counted in the bands within about 1 eV of the Fermi level. Holes are made only in the metal and within about 5.5 Å of it, since in so small a cell a further one and its images can pull the oxide's conduction band down to the Fermi level. The defect has the lowest form that a search found near its site, from starts that were built by rule or proposed by learned potentials. It's named as it was built, and its bonds show what it became. Only a few of the added and near atoms have a hole. Most near ones were picked for a bond to an added atom or for the largest change of their potential in our DFT code, so they aren't typical. The Fermi level sets its charge. Its own images are removed by that model too, with the static permittivity and a charge that is fitted to the far atoms' levels. The PAW files are Al_GW, C, F, Hf_sv_GW, O and Ti_sv. Where mixing didn't settle, a run went on by direct minimisation, and any error from FEXCP is that first try's.", "known_errors": "Against measurements, this study's HSE06 values (r²SCAN's at metals) were off on average by 0.32 eV (28.4%) in 55 shifts of atoms at interfaces or defects (with the right sign in 50 of the 51 of 0.3 eV or more), 0.33 eV (12.1%) in 16 shifts between layers (with the right sign in 16 of the 16 of 0.3 eV or more) and 0.42 eV (42% of a typical shift of 1 eV) in 38 lines counted from another element's or from a metal's Fermi level. Our marks are 25% with nine right signs in ten for each of the first two groups, and 0.5 eV for the third. By those, the first misses. Without GeO₂'s values, whose miss led us to change Ge's PAW file, the first group was 0.29 eV (26.6%) off, and the first misses. 49 more measured values have no calculated one. A measured peak's assignment to a bonding is itself often inferred, and some were measured on another shell, as Ga's and Ge's 3d. Of the shifts in the first two groups, O's 12 were 0.50 eV (32.1%) off. As a test of the frozen core, HSE06's shifts between gas molecules were set against all-electron ΔSCF in PySCF: F 1s was, on average over 9 shifts, 0.05 eV (3%) off, mostly too large; Hf 4f was, on average over 3 shifts, 0.29 eV (21%) too large; Al 2p was, on average over 2 shifts, 0.15 eV (12%) off; O 1s was, on average over 15 shifts, 0.02 eV (1%) off. The oxide's binding energies include this model's interface dipole, and are probably too high: against 18 measurements, such stacks' barriers for electrons in our DFT code's HSE06 were 0.8 eV off on average (25%) with oxidised interfaces and 1.3 eV (42%) with stoichiometric ones, mostly too low. In r²SCAN, in two stacks on Ru, a 4 × 4 mesh of k-points lowered the metal's line by 0.12 to 0.13 eV, which can be most of a metal atom's shift, and six of the oxide's by up to 0.06 eV (6% of a shift of 1 eV). In four stacks, twice the area moved eight of the oxide's lines by −0.07 to +0.12 eV. It raised most those whose hole draws part of an electron into the oxide, as happens where the barrier is low. ", "notes": ["No value is given where the hole and its periodic images pull an empty level of the oxide down to the Fermi level, and so draw electrons from the metal, which sudden photoemission need not do. That is so in r²SCAN, LAK and PBEsol for Hf241 in the clean stack and Hf200 in the clean stack.", "A hole within 3.5 Å of the metal can take much of an electron from it. Its value is then that of this well-screened state, which lies up to about 1 eV under the poorly screened one, may hold only part of the line's intensity, and doesn't count in a mean line. That is so in r²SCAN, LAK and PBEsol for Hf143 in the clean stack, Hf154 in the clean stack and Hf154 with the defect.", "With spin, our DFT code's r²SCAN gives some of the clean stack's atoms moments of up to 0.6 μB, which these runs lack."], "conventions": "A shift is positive where the binding energy is higher, and counts from a layer's mean line in the clean stack: Hf 4f and O 1s from that of the amorphous HfO₂ and Al 2p from that of the electrode. A mean line is that of the layer's regular inner atoms, with their mean initial state and the mean screening of up to three of them. In the oxide they are those 3 to 5.5 Å from the metal, which screens them more than it would a thick film, and so unevenly that this zero is uncertain by a few tenths of an eV. A shift's initial-state part is that of the core's Kohn–Sham level in the ground state, and its final-state part is the rest, which comes from how the hole is screened. Each binding energy is calculated as a difference from the same line in a gas, and put on an absolute scale by the measured F 1s at 694.23 eV in HF (as given in Huang, J. Chem. Theory Comput., 20, 7990, 2024), Al 2p at 79.33 eV in Al(C₅H₇O₂)₃ (as given in Schaaf, Lawrence Berkeley Laboratory preprint LBL-4176, 1975, on an old scale that is probably about 0.2 eV low) and O 1s at 539.9 eV in H₂O (as given in Huang, J. Chem. Theory Comput., 20, 7990, 2024). A shift uses no measured value. Bader charges are our DFT code's, in r²SCAN, without the hole. Atoms keep their numbers in the clean stack. A depth counts from the plane that divides two layers, which an interface's own atoms can lie on either side of. Added atoms follow the last. A change is an atom's binding energy with the defect, less its own in the clean stack. Places in Å count from the defect's centre, with z across the layers.", "mean_lines_of_the_clean_stack": [{"line": "Al 2p", "layer": "electrode", "inner_atoms": 8, "of_which_a_hole_counts_in_the_mean": 1, "shift_eV": "the zero", "Al 2p binding energy from the Fermi level, eV": {"r²SCAN": 72.15, "LAK": 72.19, "PBEsol": 72.46}, "standard_deviation_of_their_initial_state_shifts_in_PBEsol_eV": 0.05}, {"line": "Hf 4f", "layer": "amorphous HfO₂", "inner_atoms": 19, "of_which_a_hole_counts_in_the_mean": 0, "shift_eV": "the zero", "standard_deviation_of_their_initial_state_shifts_in_PBEsol_eV": 0.31}, {"line": "O 1s", "layer": "amorphous HfO₂", "inner_atoms": 40, "of_which_a_hole_counts_in_the_mean": 3, "shift_eV": "the zero", "O 1s binding energy from the Fermi level, eV": {"r²SCAN": 531.42, "LAK": 531.39, "PBEsol": 531.46}, "standard_deviation_of_their_initial_state_shifts_in_PBEsol_eV": 0.31, "part of the line that is screening by the other layers, in the continuum model, eV": -0.3}], "the_same_atoms_in_the_clean_stack": [{"atom": "Hf154", "place": "2.8 Å into the amorphous HfO₂ from the electrode's outer plane at interface 1", "bonds_angstrom": {"O259": 2.04, "O237": 2.074, "O185": 2.08, "O208": 2.082, "O140": 2.157, "O112": 2.259}, "bader_charge": 2.69, "Hf 4f binding energy from the Fermi level, less that of gaseous HfF₄ from the vacuum, eV": {"r²SCAN": -8.24, "LAK": -8.09, "PBEsol": -8.27}, "its_gain_of_electrons_with_the_hole_in_r²SCAN": 0.61}, {"atom": "Al85", "place": "in the electrode's outer plane at interface 1", "bonds_angstrom": {"O237": 1.826, "Ti65": 2.757, "Ti63": 2.806, "Ti77": 2.835, "Ti68": 2.881, "Ti81": 3.083, "Ti84": 3.114, "Ti86": 3.123, "Ti88": 3.189}, "bader_charge": -0.21, "Al 2p shift, eV": {"r²SCAN": 0.71, "LAK": 0.68, "PBEsol": 0.67}, "parts_of_PBEsol's_shift_eV": {"initial_state": 0.59, "final_state": 0.08}, "Al 2p binding energy from the Fermi level, eV": {"r²SCAN": 72.86, "LAK": 72.87, "PBEsol": 73.13}}, {"atom": "O259", "place": "4.5 Å into the amorphous HfO₂ from the electrode's outer plane at interface 1", "bonds_angstrom": {"Hf206": 2.032, "Hf154": 2.04, "Hf111": 2.219, "Hf228": 2.801}, "bader_charge": -1.34, "O 1s shift, eV": {"r²SCAN": -0.37, "LAK": -0.39, "PBEsol": -0.35}, "parts_of_PBEsol's_shift_eV": {"initial_state": -0.44, "final_state": 0.09}, "O 1s binding energy from the Fermi level, eV": {"r²SCAN": 531.05, "LAK": 531.0, "PBEsol": 531.11}, "its_gain_of_electrons_with_the_hole_in_r²SCAN": 0.0}], "with_the_defect": [{"place": "1.8 Å into the amorphous HfO₂ from the electrode's outer plane at interface 1", "new_bonds_angstrom": {"Al85–F286": 1.95, "Hf137–F286": 2.3, "Hf154–F286": 2.28}, "broken_bonds_angstrom": {"Hf130–O248": 2.88}, "atoms_with_a_hole": [{"atom": "F286", "which": "added", "place": "1.8 Å into the amorphous HfO₂ from the electrode's outer plane at interface 1", "bonds_angstrom": {"Al85": 1.946, "Hf154": 2.284, "Hf137": 2.304}, "bond_angles_degrees": [99, 121, 131], "bader_charge": -0.93, "F 1s binding energy from the Fermi level, eV": {"r²SCAN": 686.7, "LAK": 686.77, "PBEsol": 686.51}, "its_gain_of_electrons_with_the_hole_in_r²SCAN": 0.0}, {"atom": "Hf154", "which": "bonded to the added F", "place": "2.9 Å into the amorphous HfO₂ from the electrode's outer plane at interface 1", "bonds_angstrom": {"O259": 2.038, "O185": 2.051, "O208": 2.058, "O112": 2.099, "O140": 2.136, "F286": 2.284}, "bader_charge": 2.7, "Hf 4f binding energy from the Fermi level, less that of gaseous HfF₄ from the vacuum, eV": {"r²SCAN": -8.12, "LAK": -7.98, "PBEsol": -8.15}, "its_gain_of_electrons_with_the_hole_in_r²SCAN": 0.76, "change_eV": {"r²SCAN": 0.11, "LAK": 0.11, "PBEsol": 0.12}, "parts_of_PBEsol's_change_eV": {"initial_state": 0.34, "final_state": -0.22}}, {"atom": "Al85", "which": "bonded to the added F", "place": "in the electrode's outer plane at interface 1", "bonds_angstrom": {"F286": 1.946, "Ti65": 2.72, "Ti63": 2.757, "Ti77": 2.786, "Ti68": 2.823, "Ti81": 3.027, "Ti84": 3.128, "Ti88": 3.135, "Ti86": 3.192}, "bader_charge": -0.57, "Al 2p shift, eV": {"r²SCAN": 0.81, "LAK": 0.8, "PBEsol": 0.78}, "parts_of_PBEsol's_shift_eV": {"initial_state": 0.84, "final_state": -0.06}, "Al 2p binding energy from the Fermi level, eV": {"r²SCAN": 72.96, "LAK": 72.99, "PBEsol": 73.23}, "change_eV": {"r²SCAN": 0.1, "LAK": 0.12, "PBEsol": 0.11}, "parts_of_PBEsol's_change_eV": {"initial_state": 0.26, "final_state": -0.15}}, {"atom": "O259", "which": "3.2 Å from the defect's centre", "place": "4.5 Å into the amorphous HfO₂ from the electrode's outer plane at interface 1", "bonds_angstrom": {"Hf154": 2.038, "Hf206": 2.06, "Hf111": 2.282, "Hf228": 2.563}, "bader_charge": -1.34, "O 1s shift, eV": {"r²SCAN": -0.21, "LAK": -0.23, "PBEsol": -0.2}, "parts_of_PBEsol's_shift_eV": {"initial_state": -0.24, "final_state": 0.04}, "O 1s binding energy from the Fermi level, eV": {"r²SCAN": 531.21, "LAK": 531.16, "PBEsol": 531.26}, "its_gain_of_electrons_with_the_hole_in_r²SCAN": 0.0, "change_eV": {"r²SCAN": 0.16, "LAK": 0.16, "PBEsol": 0.15}, "parts_of_PBEsol's_change_eV": {"initial_state": 0.21, "final_state": -0.06}}], "near_atoms_angstrom": {"F286": [0.0, 0.0, 0.0], "Al85": [0.53, -0.18, -1.86], "Hf154": [-0.99, 1.73, 1.12], "Hf137": [-0.92, -1.77, 1.16], "O208": [-1.34, -0.01, 2.17], "O201": [1.23, -1.14, 2.0], "O218": [-2.55, -1.05, 0.15], "O185": [0.43, 2.96, 0.29], "O179": [0.54, -3.13, 0.27], "Ti86": [-2.66, -0.39, -1.73], "O259": [0.35, 1.74, 2.66], "O140": [-2.78, 1.78, -0.04], "O145": [3.37, -0.47, 0.24], "Ti84": [0.55, 2.95, -1.72], "Hf170": [2.5, -2.28, 0.78], "Hf111": [2.14, 0.38, 3.04], "O106": [2.7, 1.84, 1.82]}, "PBEsol's initial-state changes of the near atoms' lines, with no hole, eV": {"Al85 2p": 0.26, "Hf154 4f": 0.34, "Hf137 4f": 0.32, "O208 1s": 0.15, "O201 1s": 0.08, "O218 1s": 0.12, "O185 1s": 0.13, "O179 1s": 0.06, "Ti86 2p": -0.15, "O259 1s": 0.21, "O140 1s": 0.01, "O145 1s": 0.03, "Ti84 2p": 0.03, "Hf170 4f": 0.02, "Hf111 4f": 0.15, "O106 1s": 0.05}}], "agreement_of_the_functionals_on_the_changes": {"margin": 0.1, "all methods": {"on_each_atom's_sign": {"agree": 2, "disagree": 0, "too_close_to_tell": 1}, "on_each_pair's_order": {"agree": 0, "disagree": 0, "too_close_to_tell": 3}}, "LAK against r²SCAN": {"on_each_atom's_sign": {"agree": 2, "disagree": 0, "too_close_to_tell": 1}, "on_each_pair's_order": {"agree": 0, "disagree": 0, "too_close_to_tell": 3}, "mean_difference": 0.00667, "mean_absolute_difference_as_percent_of_the_mean_size": 5.4, "mean_absolute_difference_in_changes_between_atoms_as_percent_of_their_mean_size": null}, "PBEsol against r²SCAN": {"on_each_atom's_sign": {"agree": 2, "disagree": 0, "too_close_to_tell": 1}, "on_each_pair's_order": {"agree": 0, "disagree": 0, "too_close_to_tell": 3}, "mean_difference": 0.00333, "mean_absolute_difference_as_percent_of_the_mean_size": 8.1, "mean_absolute_difference_in_changes_between_atoms_as_percent_of_their_mean_size": null}}, "median minutes for one hole on 32 CPUs, with each functional starting from the last one's orbitals": {"PBEsol": 23.4, "r²SCAN": 14.6, "LAK": 13.7}, "run_times": ["single points of the ground state in VASP, in PBEsol, then r²SCAN, then LAK, 2 runs (285 atoms): 3,929 to 4,732 s each on 32 vCPUs (AMD EPYC, Intel Xeon).", "single points with a core hole in VASP, in PBEsol, then r²SCAN, then LAK, 14 runs (285 atoms): 1,842 to 8,550 s each on 32 vCPUs (AMD EPYC, Intel Xeon)."]}